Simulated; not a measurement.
{"molecule": "LaEt3", "what": "How triethyllanthanum ionises, takes up an electron and breaks into ions, in the gas", "formula": "C6H15La", "ligands": {"Et": "ethyl"}, "about": "Each species is calculated as one molecule in vacuum, in its lowest form found. Molecules are chosen to fill series, and some have never been made.", "note": "LaEt3 has 3 further La–C contacts at a bonding distance (2.90 Å) and 3 further La–H contacts at a bonding distance (2.45 Å).", "series": ["The ions of MEt3, in the gas", "The ions of LaEt2X, in the gas", "The ions of LaX3, in the gas", "The ions of LaH₃₋ₙEtₙ, in the gas", "The ions of LaEt₃₋ₙClₙ, in the gas", "The ions of LaEt₃₋ₙ(NH2)ₙ, in the gas", "The ions of LaEt₃₋ₙ(OH)ₙ, in the gas", "Ions by the loss of Et from MEt3, in the gas", "Ions by the loss of Et from LaEt2X, in the gas", "Ions by the loss of X from LaEt2X, in the gas", "Ions by the loss of X from LaX3, in the gas"], "method": {"program": "PySCF 2.15.1, with density fitting. Our own code converges most of its orbitals, by direct minimisation, moves the atoms, and does some of its sums in a faster order.", "structures": "Relaxed in ωB97X-D3(BJ) and def2-TZVP (def2-SVP on C and H past 12 atoms), with core potentials beyond Kr, and with diffuse s and p functions for an anion. Differences of its forces gave the harmonic vibrations. Hirshfeld's charges and spins rest on spherical, spin-restricted Hartree–Fock atoms in their ground configurations, with fractional fillings.", "search": "A neutral's shapes, conformers and spins were searched with the learned potential OrbMol-v2, and then with DFT. Each ion was relaxed in its likely spins, first in def2-SVP, from the neutral's structure, from forms that the potential proposed and, with up to 8 atoms, from stretched and bent ones. It's the lowest form that any start reached, even if its bonds changed. Other isomers weren't searched for, and may lie lower.", "energies": "Differences of single points on those structures, with all electrons and scalar relativity (X2C), in x2c-TZVPPall with diffuse s, p and d functions (on H, x2c-TZVPall with a diffuse s). Each electronic state is the lowest found in ωB97X-D3(BJ), and the other methods start from it. Open shells are unrestricted, and so is a singlet where that was found to lower it. The main method is ωB97M-V, whose VV10 term is added after convergence, and B2GP-PLYP is a double hybrid. Each species has the spin that is lowest in ωB97M-V, unless all three other functionals put another lower. PBE0, and r²SCAN more so, tend to spread a hole or an extra electron too widely, which makes such ions too stable. An anion counts only if it holds its electron, in ωB97M-V and at its own structure, since the energy of one that doesn't depends on the basis.", "CCSD(T)": "On BHandHLYP's determinant of the same state, in x2c-QZVPPall with diffuse s to f functions (on H, x2c-TZVPPall with diffuse s and p). The empty orbitals are cut to the natural ones with fillings over about 10⁻⁴, and MP2 adds the rest. The valence is correlated, with the outer core of groups 1 to 12 and the filled d shell of groups 13 and 14. It isn't extrapolated to a complete basis.", "shared_terms": "Every method's value includes the same spin–orbit shift, from two-component X2C with Boettger's screening, in a split-valence basis, with 30% exact and 70% non-collinear Slater exchange, whose spin part is scaled where a transition metal's spin would otherwise change. In tests that scaling itself lowered a state by up to 0.14 eV (2% of an ionisation energy), and which states had it isn't recorded. The shift can also miss much of a degenerate level's lowering, which matters most in small radicals of heavy metals. Adiabatic values and thresholds are for 0 K, with the same unscaled zero-point energies. Vertical ones have none. An affinity is positive where the anion lies below the neutral.", "neutrals_whose_search_was_refined_in_PBE0-D3(BJ)_in_dft": ["LaEt3", "LaEt2", "C2H5"]}, "checks_against_measurements": ["On 24 measured vertical ionisation energies of transition metals' compounds (d⁰ and d¹⁰ halides and oxides, metallocenes and two carbonyls), ωB97M-V is off by a mean of 0.22 eV (2.3%), which passes the limit of 5% that was set beforehand, as do its trends. It had no case like this one, so this counts as unchecked.", "On 23 measured adiabatic ionisation energies of transition metals' compounds (small oxides, carbonyls, Cp compounds and three monofluorides), ωB97M-V is off by a mean of 0.22 eV (2.9%), which passes the limit of 5% that was set beforehand, as do its trends. It had no case like this one, so this counts as unchecked.", "On 36 measured adiabatic electron affinities of transition metals' compounds (mostly oxides and carbonyls, with only two halides), ωB97M-V is off by a mean of 0.20 eV (9.8%), which passes the limit of 12% that was set beforehand, as do its trends. It had no case like this one, so this counts as unchecked.", "On 14 measured vertical detachment energies (two thirds of them of metal halides' closed-shell anions), ωB97M-V is off by a mean of 0.13 eV (2.7%), but that is too few to judge. It gave no value for 1 more. Its mean signed error is -2.0%, and its largest is 0.22 eV. Its differences between related molecules are 17% off, and 5 of the 5 that are clearly not zero have the right sign. The other methods' mean errors are PBE0-D3(BJ) 11.1% on 14, r²SCAN-D4 15.0% on 14, B2GP-PLYP-D3(BJ) 5.4% on 14, CCSD(T) 1.2% on 14.", "On 16 measured thresholds of dissociative ionisation (of halomethanes, three hydrides and three carbonyls), ωB97M-V is off by a mean of 0.25 eV (2.1%), which passes the limit of 3% that was set beforehand, as do its trends. It had no case like this one, so this counts as unchecked.", "Vertical affinities and the other thresholds have no check of their own."], "check_of_the_search": "120 of these molecules, of up to 25 atoms, were drawn at random and calculated again from other starts, with twice the search. Of 63 main-group ones, 59 kept their ionisation energies and adiabatic affinity within 0.05 eV (about 0.5% of an ionisation energy), and in 1 a value changed by over 0.2 eV or only one search found the ion. Of 57 with a transition metal, 54 kept their ionisation energies and adiabatic affinity within 0.05 eV (about 0.5% of an ionisation energy), and in none a value changed by over 0.2 eV or only one search found the ion.", "check_in_a_second_code": "Psi4 1.11 repeated ωB97M-V's single points for 56 small molecules drawn at random, from its own first guess and with no search for the electronic state. Of 99 adiabatic ionisation energies and affinities, 88 agree within 0.02 eV (about 0.2% of an ionisation energy, or 1% of an affinity), and 9 differ by over 0.1 eV. In 8 of those Psi4's total energies are the higher, as they would be if it stopped in a higher state. The median difference is 0.3 meV. ", "ionisation": {"vertical_ionisation_energy": {"eV": {"ωB97M-V": 7.49, "PBE0-D3(BJ)": 7.16, "r²SCAN-D4": 6.94, "B2GP-PLYP-D3(BJ)": 7.38, "CCSD(T)": 7.45}, "agreement": "They agree on its sign, and span 0.55 eV (7% of ωB97M-V's).", "of_which_eV": {"spin–orbit": -0.01}}, "adiabatic_ionisation_energy": {"eV": {"ωB97M-V": 6.61, "PBE0-D3(BJ)": 6.49, "r²SCAN-D4": 6.4, "B2GP-PLYP-D3(BJ)": 6.52, "CCSD(T)": 6.61}, "agreement": "They agree on its sign, and span 0.21 eV (3% of ωB97M-V's).", "of_which_eV": {"zero-point": 0.01, "spin–orbit": 0.02}}, "the_ion's_relaxation_from_the_neutral's_structure_in_ωB97M-V_eV": -0.92, "the_orbital_that_is_emptied_in_ωB97M-V": {"percent_on": {"C 2p": 66, "La 5d": 17, "H 1s": 8}, "rms_radius_Å": 1.7, "without_that_electron_it_is_a": "doublet"}}, "attachment": {"adiabatic_electron_affinity": {"eV": {"ωB97M-V": 0.08, "PBE0-D3(BJ)": 0.18, "r²SCAN-D4": 0.19, "B2GP-PLYP-D3(BJ)": 0.18, "CCSD(T)": 0.27}, "agreement": "They agree on its sign, and span 0.19 eV (238% of ωB97M-V's).", "of_which_eV": {"zero-point": 0.0, "spin–orbit": -0.01}}, "anion's_vertical_detachment_energy": {"eV": {"ωB97M-V": 0.47, "PBE0-D3(BJ)": 0.6, "r²SCAN-D4": 0.59, "B2GP-PLYP-D3(BJ)": 0.57, "CCSD(T)": 0.63}, "agreement": "They agree on its sign, and span 0.16 eV (34% of ωB97M-V's).", "of_which_eV": {"spin–orbit": 0.0}}, "the_extra_electron's_orbital_in_the_relaxed_anion_in_ωB97M-V": {"percent_on": {"La 6s": 44, "La 5d": 27, "beyond the free atoms' filled and partly filled shells": 25}, "rms_radius_Å": 3.1, "without_that_electron_it_is_a": "singlet"}, "notes": ["At the neutral's structure, LaEt3⁻ isn't bound in these calculations, so no vertical affinity is given."]}, "breaking": {"a_threshold_is": "The least energy that an electron has to bring, for two parts at rest in their lowest forms. An ion can appear later than that, since no barrier or rate of breaking is calculated, and attachment happens only at the molecule's resonances, which aren't calculated either. A negative threshold means that the step gives out energy. To break a bond into neutrals or an ion pair, an electron usually has to excite the molecule first, which can take several eV more than the energy given. Only the breaks that are listed were calculated, and another, such as one within a ligand or the loss of H2 or HX, may need less.", "breaks": [{"parts": [{"species": "LaEt2", "name": "diethyllanthanum", "spins": {"LaEt2": "doublet", "LaEt2⁺": "singlet", "LaEt2⁻": "singlet"}, "in_ωB97M-V_eV": {"adiabatic ionisation energy": 4.55, "adiabatic electron affinity, to LaEt2⁻ (rearranged)": 0.6}, "notes": ["LaEt2 has 2 further La–C contacts at a bonding distance (2.89 Å) and 2 further La–H contacts at a bonding distance (2.51 Å).", "LaEt2⁻ has 1 stretched or broken La–H bond (3.63 Å)."]}, {"species": "C2H5", "name": "ethyl radical", "spins": {"C2H5": "doublet", "C2H5⁺": "singlet", "C2H5⁻": "singlet"}, "in_ωB97M-V_eV": {"adiabatic ionisation energy": 7.99, "adiabatic electron affinity": -0.24}}], "thresholds": [{"bond dissociation energy at 0 K": "LaEt3 → LaEt2 + C2H5", "eV": {"ωB97M-V": 2.8, "PBE0-D3(BJ)": 2.61, "r²SCAN-D4": 2.48, "B2GP-PLYP-D3(BJ)": 2.68, "CCSD(T)": 2.69}, "agreement": "They agree on its sign, and span 0.32 eV (11% of ωB97M-V's).", "of_which_eV": {"zero-point": -0.07, "spin–orbit": 0.03}}, {"dissociative ionisation": "e⁻ + LaEt3 → LaEt2⁺ + C2H5 + 2 e⁻", "eV": {"ωB97M-V": 7.35, "PBE0-D3(BJ)": 7.23, "r²SCAN-D4": 7.12, "B2GP-PLYP-D3(BJ)": 7.33, "CCSD(T)": 7.35}, "agreement": "They agree on its sign, and span 0.23 eV (3% of ωB97M-V's).", "of_which_eV": {"zero-point": -0.04, "spin–orbit": 0.02}, "dissociation_energy_of_LaEt3⁺_into_these_in_ωB97M-V_eV": 0.74}, {"dissociative ionisation": "e⁻ + LaEt3 → LaEt2 + C2H5⁺ + 2 e⁻", "eV": {"ωB97M-V": 10.79, "PBE0-D3(BJ)": 10.77, "r²SCAN-D4": 10.77, "B2GP-PLYP-D3(BJ)": 10.77, "CCSD(T)": 10.78}, "agreement": "They agree on its sign, and span 0.02 eV (0% of ωB97M-V's).", "of_which_eV": {"zero-point": -0.03, "spin–orbit": 0.03}, "dissociation_energy_of_LaEt3⁺_into_these_in_ωB97M-V_eV": 4.18}, {"dissociative attachment": "e⁻ + LaEt3 → LaEt2⁻ (rearranged) + C2H5", "eV": {"ωB97M-V": 2.2, "PBE0-D3(BJ)": 2.1, "r²SCAN-D4": 1.95, "B2GP-PLYP-D3(BJ)": 2.08, "CCSD(T)": 1.9}, "agreement": "They agree on its sign, and span 0.30 eV (14% of ωB97M-V's).", "of_which_eV": {"zero-point": -0.11, "spin–orbit": 0.01}, "dissociation_energy_of_LaEt3⁻_into_these_in_ωB97M-V_eV": 2.28}, {"dissociative attachment": "e⁻ + LaEt3 → LaEt2 + C2H5⁻", "eV": {"ωB97M-V": 3.04, "PBE0-D3(BJ)": 2.99, "r²SCAN-D4": 2.92, "B2GP-PLYP-D3(BJ)": 3.02, "CCSD(T)": 2.91}, "agreement": "They agree on its sign, and span 0.13 eV (4% of ωB97M-V's).", "of_which_eV": {"zero-point": -0.11, "spin–orbit": 0.03}, "dissociation_energy_of_LaEt3⁻_into_these_in_ωB97M-V_eV": 3.13}, {"ion pair": "e⁻ + LaEt3 → LaEt2⁺ + C2H5⁻ + e⁻", "eV": {"ωB97M-V": 7.59, "PBE0-D3(BJ)": 7.62, "r²SCAN-D4": 7.56, "B2GP-PLYP-D3(BJ)": 7.67, "CCSD(T)": 7.58}, "agreement": "They agree on its sign, and span 0.11 eV (1% of ωB97M-V's).", "of_which_eV": {"zero-point": -0.08, "spin–orbit": 0.02}}]}], "notes": ["In ωB97M-V the lowest dissociative ionisation here is e⁻ + LaEt3 → LaEt2⁺ + C2H5 + 2 e⁻, at 7.35 eV. It's the lowest in the other methods too.", "In ωB97M-V the lowest dissociative attachment here is e⁻ + LaEt3 → LaEt2⁻ (rearranged) + C2H5, at 2.20 eV. It's the lowest in the other methods too.", "Of the thresholds given, the lowest whose ion keeps its own bonds is e⁻ + LaEt3 → LaEt2 + C2H5⁻, at 3.04 eV."]}, "structures": [{"species": "LaEt3", "spin": "singlet", "in_ωB97X-D3(BJ)": {"parts": [{"part": "La", "count": 1, "Hirshfeld_charge_e": 0.74}, {"part": "Et", "count": 3, "distances_Å": {"La–C": 2.489}, "Hirshfeld_charge_e": -0.25}], "angles_degrees": {"C–La–C": [119]}, "zero_point_energy_eV": 5.083, "atoms_Å": "La 0.000 0.000 0.000; C 0.570 -0.744 2.749; C 1.160 -1.529 1.584; H -0.074 0.150 2.447; H 1.318 -0.280 3.412; H -0.117 -1.328 3.384; H 0.843 -2.584 1.599; H 2.262 -1.496 1.585; C 0.758 2.801 -0.134; C 1.323 1.785 -1.120; H 0.158 3.599 -0.600; H 0.033 2.368 0.636; H 1.516 3.285 0.502; H 2.421 1.713 -1.050; H 1.055 2.032 -2.161; C -2.902 0.068 -0.084; C -2.107 -0.771 -1.077; H -3.560 -0.518 0.578; H -3.517 0.857 -0.546; H -2.268 0.658 0.661; H -2.281 -0.448 -2.117; H -2.354 -1.842 -0.998"}}, {"species": "LaEt3⁺", "spin": "doublet", "⟨S²⟩_in_ωB97M-V": 0.75, "starts_relaxed": {"by the learned potential": 28, "by DFT": 3}, "in_ωB97X-D3(BJ)": {"parts": [{"part": "La", "count": 1, "Hirshfeld_charge_e": 0.88, "Hirshfeld_spin": 0.11}, {"part": "Et", "count": 2, "distances_Å": {"La–C": 2.399}, "Hirshfeld_charge_e": -0.1, "Hirshfeld_spin": 0.01}, {"part": "Et", "count": 1, "distances_Å": {"La–C": 2.882}, "Hirshfeld_charge_e": 0.32, "Hirshfeld_spin": 0.88}], "angles_degrees": {"C–La–C": [107, 108]}, "zero_point_energy_eV": 5.098, "atoms_Å": "La 0.000 0.000 0.000; C -0.700 1.391 2.381; C 0.349 0.289 2.355; H -1.132 1.661 1.357; H -1.602 1.138 2.958; H -0.325 2.360 2.743; H 0.062 -0.583 2.965; H 1.340 0.641 2.685; C -2.656 -0.939 -0.388; C -1.469 -1.880 -0.246; H -3.232 -1.074 -1.315; H -3.358 -0.977 0.459; H -2.380 0.170 -0.432; H -1.324 -2.513 -1.137; H -1.545 -2.529 0.640; C 2.287 -1.785 -0.121; C 2.525 -0.749 -1.170; H 3.126 -2.508 -0.101; H 1.387 -2.401 -0.311; H 2.249 -1.368 0.905; H 2.319 -0.980 -2.223; H 3.212 0.083 -0.973"}}, {"species": "LaEt3⁻", "spin": "doublet", "⟨S²⟩_in_ωB97M-V": 0.75, "starts_relaxed": {"by the learned potential": 28, "by DFT": 3}, "in_ωB97X-D3(BJ)": {"parts": [{"part": "La", "count": 1, "Hirshfeld_charge_e": 0.19, "Hirshfeld_spin": 0.91}, {"part": "Et", "count": 3, "distances_Å": {"La–C": 2.542}, "Hirshfeld_charge_e": -0.39, "Hirshfeld_spin": 0.03}], "angles_degrees": {"C–La–C": [111]}, "zero_point_energy_eV": 5.085, "atoms_Å": "La 0.000 0.000 0.000; C 0.485 0.313 2.988; C 0.423 -1.047 2.277; H 0.932 1.108 2.347; H 1.085 0.345 3.920; H -0.525 0.676 3.256; H -0.236 -1.750 2.817; H 1.433 -1.507 2.248; C -0.244 3.015 0.263; C 1.056 2.308 -0.149; H -0.357 4.061 -0.085; H -1.151 2.496 -0.125; H -0.360 3.040 1.363; H 1.917 2.683 0.433; H 1.275 2.509 -1.218; C -2.869 0.248 0.986; C -2.491 0.105 -0.496; H -3.880 -0.114 1.264; H -2.815 1.301 1.319; H -2.181 -0.317 1.657; H -3.015 0.855 -1.115; H -2.795 -0.894 -0.871"}}], "run_times": ["ωB97X-D3(BJ) relaxations of a neutral species, with its vibrations, and its single points in four functionals and with spin–orbit coupling, and its ions at that structure, its Hartree–Fock orbitals and its dipole in small fields, in PySCF, 2 runs (15 to 22 atoms): 1,377 to 1,418 s each on 8 vCPUs (AMD EPYC).", "CCSD(T) in a quadruple-zeta basis, in PySCF, 5 runs (22 atoms): 2,225 to 10,672 s each on 32 vCPUs (AMD EPYC).", "search over the ions' shapes, conformers and spins, with the learned potential OrbMol-v2, 3 runs (7 to 22 atoms): 40 to 162 s each on 4 vCPUs (AMD EPYC).", "ωB97X-D3(BJ) relaxations of a cation, with its vibrations, and its single points in four functionals and with spin–orbit coupling, in PySCF, 2 runs (15 to 22 atoms): 313 to 1,360 s each on 8 vCPUs (AMD EPYC, Intel Xeon).", "ωB97X-D3(BJ) relaxations of an anion, with its vibrations, and its single points in four functionals and with spin–orbit coupling, in PySCF, 2 runs (15 to 22 atoms): 1,030 to 1,241 s each on 8 vCPUs (AMD EPYC).", "CCSD(T) in a quadruple-zeta basis, in PySCF, 6 runs (15 atoms): 369 to 2,746 s each on 16 vCPUs (AMD EPYC, Intel Xeon).", "ωB97X-D3(BJ) relaxations of a neutral species, with its vibrations, and its single points in four functionals and with spin–orbit coupling, and its ions at that structure, its Hartree–Fock orbitals and its dipole in small fields, in PySCF (7 atoms): 108 s on 4 vCPUs (AMD EPYC).", "CCSD(T) in a quadruple-zeta basis, in PySCF, 3 runs (7 atoms): 15 to 39 s each on 4 vCPUs (AMD EPYC).", "ωB97X-D3(BJ) relaxations of a cation, with its vibrations, and its single points in four functionals and with spin–orbit coupling, in PySCF (7 atoms): 83 s on 4 vCPUs (AMD EPYC).", "ωB97X-D3(BJ) relaxations of an anion, with its vibrations, and its single points in four functionals and with spin–orbit coupling, in PySCF (7 atoms): 101 s on 4 vCPUs (Intel Xeon)."]}